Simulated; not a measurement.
{"formula": "YSc6Zr2", "space_group": "P-6m2", "property": "electric field gradients and quadrupole couplings", "method": {"name": "r²SCAN", "program": "dft", "known_error": "In our tests on 74 crystals, none a known magnet or with a U, 83 quadrupole couplings lay typically 10% from the measured ones, but small ones can be far off, and in four salts with nearly degenerate d orbitals Fe's Mössbauer splittings were mostly 1.6 to 3 times too large."}, "notes": ["The gradients are for atoms at rest. Vzz is the tensor's principal value of largest size. A coupling is the size of eQVzz/h, for the isotope's tabulated quadrupole moment Q (Stone, IAEA, INDC(NDS)-0833, 2021). A site's number counts its element's sites in the structure's order.", "The remaining notes are on the crystal's structure and ground state.", "r²SCAN can give a metal moments that are too large, or that the real one lacks, and can choose the wrong order."], "caution": "Some of these results are doubtful; see the notes after them.", "values": {"sites": {"Y": {"Vzz_1e21_V_per_m2": -5.06, "asymmetry": 0.0}, "Sc1": {"Vzz_1e21_V_per_m2": 1.11, "asymmetry": 0.0, "Vzz_axis": "along c", "isotope": "45Sc", "quadrupole_coupling_size_MHz": 5.89, "highest_NQR_line_MHz": 1.26}, "Sc2": {"Vzz_1e21_V_per_m2": 1.24, "asymmetry": 0.0, "Vzz_axis": "along c (towards a neighbouring Sc)", "isotope": "45Sc", "quadrupole_coupling_size_MHz": 6.61, "highest_NQR_line_MHz": 1.42}, "Sc3": {"Vzz_1e21_V_per_m2": -0.23, "asymmetry": 0.0, "Vzz_axis": "along c", "isotope": "45Sc", "quadrupole_coupling_size_MHz": 1.2, "highest_NQR_line_MHz": 0.257}, "Zr": {"Vzz_1e21_V_per_m2": 9.4, "asymmetry": 0.0, "isotope": "91Zr", "quadrupole_coupling_size_MHz": 40.0, "highest_NQR_line_MHz": 12.0}}}, "structure": {"cell": {"a": 3.319, "c": 24.154}, "sites": [["Y", "1a", 0, 0, 0], ["Sc", "2g", 0, 0, 0.2282], ["Sc", "2g", 0, 0, 0.4369], ["Sc", "2h", "1/3", "2/3", 0.1189], ["Zr", "2h", "1/3", "2/3", 0.3334]], "relaxed_in": "r²SCAN", "starting_structure": "a calculated one from the Alexandria database"}, "ground_state": {"method": "r²SCAN", "program": "dft", "energy_above_hull_meV_per_atom": 67, "magnetic_order": "ferrimagnetic", "kind_of_order_is_decided_in_this_method": false}, "notes_on_the_results": {"notes": ["At Y and Zr, a coarser mesh of k-points may change the gradient by up to a quarter, or by 0.04 × 10²¹ V/m² where it is small.", "The gradients are those of the magnetic state, whose order, uneven filling of the orbitals or slight distortion can give a site a gradient or an asymmetry that the structure's symmetry forbids. Where it makes a site's atoms differ, the largest is given. Vzz runs from +1.05 to +1.11 at Sc1, from −0.23 to −0.21 at Sc3 and from +9.00 to +9.40 at Zr. An NQR line leaves out the hyperfine field of that order, which would split it.", "The remaining notes are on the crystal's structure and ground state.", "The magnetic order is undecided, since the lowest states are too close to rank with confidence.", "In its magnetic order, a distortion shifts atoms by up to 0.02 Å, which is averaged out in the structure that is given."]}, "run_times": {"this_property": ["r²SCAN single point with electric field gradients, 2 runs (9 atoms, spin-polarised): 91 s (900 k-points) and 2.5 min (2,352 k-points) on 16 vCPUs (AMD EPYC)."]}}